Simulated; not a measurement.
{"material": "amorphous SiO₂/largely crystalline HfO₂ with an oxide layer of 75% Nb and 25% Sr", "family": "dipole layers between amorphous silica and largely crystalline hafnia", "design": {"dopant": "Sr", "codopant": "Nb", "share": 75}, "added_cations_1e14_per_cm2": {"Nb": 5.44, "Sr": 1.81}, "method": "Learned potentials made this structure. NEP89 quenched the two films, and PET-MAD relaxed them, and then, with every mass set to 25 u, melted the middle of the stack at 5000 K, held it at 3200 K for 4.5 ps, cooled it to 1400 K in 9 ps and then to 100 K, and relaxed it. r²SCAN at 500 eV (PAW, Γ point, dipole correction) then relaxed it for up to 12 steps, towards 0.12 eV/Å. Atoms tagged 0 stayed where the potentials put them, and those tagged 2 moved as one body. The undoped stacks' and crystalline oxides' values were calculated beforehand in the DFT code, with the same PAW files. A threshold shift is the vacuum step of a blank, which is the same stack with a layer of HfO₂, less this stack's.", "check_against_measurements": "This method missed its check: for six elements, differences between mean shifts were 0.32 V off, where 0.25 was allowed and predicting no change gives 0.44. That supports a large change's direction, and not its size. The other quantities are unchecked. No measured shift was compared for Nb. Measured with Sr alone, in other stacks: the most negative of five caps of unknown dose (Kirsch et al., Applied Physics Letters, 2008), whose shifts were 0.25 to 0.6 V in size (Sivasubramani et al., VLSI Symposium 2007).", "limits": "There is no silicon channel, gate metal or fixed charge, and the layer was put at the interface by hand. The potentials have no explicit long-range electrostatics. PET-MAD's energies favour large dipoles more than r²SCAN's do, so it probably exaggerates differences between layers. The slab's free faces can set its gap. The melt's height is fixed by an assumed volume for each oxide, which the added thickness mostly repeats.", "note": "This is one small glass. Its step scatters from glass to glass by 0.6 to 1.2 V, depending on the layer, so only the mean of many is a prediction. A state's shares are as the DFT code divides it among the atoms, and another division would give other shares.", "zero_of_the_shifts": "The blank only adds HfO₂ to HfO₂, which should shift nothing, yet its vacuum step lies 0.26 ± 0.05 V from that of the stack with no layer, for an unknown cause. So the zero of these shifts is unsure by about that much, and those from the blank were mostly more negative than the measured ones.", "threshold_shift_of_all_cells_V": {"mean": -0.516, "standard_error": 0.071, "cells": 128, "mean_from_the_stack_with_no_layer": -0.252}, "r2SCAN": {"vacuum_step_hafnia_less_silica_eV": -0.629, "slab_gap_eV": 3.323, "highest_filled_state_shares": {"O": 0.94, "Si": 0.0, "Hf": 0.04, "Nb": 0.01, "Sr": 0.0}, "lowest_empty_state_shares": {"O": 0.32, "Si": 0.02, "Hf": 0.0, "Nb": 0.65, "Sr": 0.01}, "threshold_shift_V": -0.959, "largest_force_left_eV_per_angstrom": 0.114, "dopants": {"Nb": {"effective_coordination_number": 5.05, "oxygen_bond_angstrom": 1.948, "share_of_its_oxygens_on_Si": 0.33, "share_of_its_oxygens_on_Hf": 0.61}, "Sr": {"effective_coordination_number": 5.04, "oxygen_bond_angstrom": 2.556, "share_of_its_oxygens_on_Si": 0.5, "share_of_its_oxygens_on_Hf": 0.3}}, "Si_O_Si_bridges": 41, "oxygens_on_one_Si": 14, "O_O_bonds": 0}, "structure_from_the_learned_potentials": {"cell_angstrom": [10.5, 10.5, 30.0], "elements": "O Si O O Si O O O O O O O Si Si O O Si Si O O Si O O O O O O Si Si O Si Si O Si Si Si O Si O O O Si Si O O O O O Si Si O O Si Si O O O O O O Si O O O O Si O O O O Si O O O O Hf O O Hf O O O O O O O Hf O O O O O O Hf O O O O Hf O O O Hf Hf O O Hf Hf O O O O O O O O Hf O Hf O Hf Hf O Hf O Hf O Hf O Hf Hf O Hf O O Hf O Hf Hf O O Hf O Hf Nb O O O O Sr O O O O O O Nb O O Nb O Sr Nb O O Nb Nb O O", "tags": "1110101000100111000001001001111110110001010111110001001000010100101100101222221122111122212121221122121111222111111212221222212121112121222112111111111111111111111111111", "positions_angstrom": [[2.954, 4.789, 10.628], [1.069, 5.488, 14.86], [10.153, 1.929, 11.268], [10.174, 3.996, 5.442], [6.116, 2.554, 11.662], [6.128, 1.006, 5.92], [5.689, 1.608, 10.4], [4.032, 7.667, 8.544], [0.287, 7.834, 7.758], [8.171, 8.088, 8.108], [1.325, 0.026, 11.051], [9.475, 1.37, 5.834], [5.433, 10.312, 6.815], [2.174, 3.974, 9.452], [9.995, 8.721, 10.091], [2.417, 4.748, 15.435], [9.619, 8.668, 8.508], [2.504, 10.096, 7.076], [2.319, 4.42, 5.821], [2.261, 8.677, 6.274], [0.765, 8.012, 6.214], [4.756, 6.501, 11.701], [1.303, 0.606, 6.703], [10.314, 9.224, 5.603], [6.77, 7.172, 10.132], [5.412, 8.695, 6.497], [7.575, 3.194, 5.744], [4.181, 4.978, 11.677], [4.118, 0.658, 15.585], [9.281, 7.644, 14.612], [5.626, 7.793, 11.162], [8.598, 1.488, 11.182], [0.444, 4.243, 9.736], [4.936, 7.294, 7.24], [0.227, 8.193, 14.121], [1.267, 1.644, 11.11], [6.409, 2.52, 8.047], [6.594, 1.3, 9.108], [6.242, 6.45, 7.687], [2.06, 2.363, 9.844], [8.523, 5.543, 8.666], [0.8, 8.978, 11.053], [10.264, 0.127, 6.487], [8.117, 1.157, 9.66], [2.012, 2.228, 12.44], [1.348, 7.051, 14.49], [8.101, 0.351, 12.203], [6.281, 8.623, 12.41], [9.132, 2.937, 6.151], [0.816, 5.0, 6.075], [6.099, 10.469, 8.298], [2.061, 8.101, 10.49], [6.217, 2.586, 6.421], [9.75, 4.507, 8.54], [3.692, 4.516, 13.158], [9.269, 3.171, 7.755], [0.504, 5.069, 7.673], [4.152, 6.164, 6.363], [0.719, 6.55, 5.51], [4.56, 8.908, 10.572], [3.755, 4.588, 6.594], [0.396, 8.529, 12.541], [2.544, 9.824, 8.668], [3.454, 4.271, 8.157], [10.242, 5.236, 15.726], [7.463, 6.754, 8.679], [5.862, 1.67, 12.97], [7.761, 2.856, 11.643], [3.888, 0.28, 6.674], [4.923, 3.544, 6.095], [3.285, 8.661, 9.574], [9.679, 10.195, 7.95], [1.268, 7.655, 20.663], [2.696, 2.429, 22.538], [10.47, 2.42, 22.732], [4.1, 7.67, 23.028], [2.728, 0.672, 24.489], [7.98, 0.672, 24.489], [8.662, 6.101, 16.694], [0.779, 5.994, 18.953], [10.464, 5.917, 22.737], [7.974, 4.171, 24.503], [9.422, 2.367, 19.191], [3.948, 2.427, 19.019], [3.766, 4.19, 20.933], [7.55, 2.214, 15.5], [9.347, 4.167, 23.028], [2.724, 4.169, 24.498], [0.289, 0.666, 24.547], [1.3, 3.894, 20.149], [2.687, 5.915, 22.54], [8.808, 6.144, 18.866], [7.937, 5.915, 22.542], [7.501, 6.012, 20.462], [7.947, 2.431, 22.542], [10.471, 9.415, 22.729], [6.546, 4.116, 20.493], [3.785, 7.626, 20.692], [1.438, 2.42, 24.12], [7.977, 7.668, 24.493], [6.515, 7.731, 20.774], [5.535, 7.675, 24.558], [2.42, 9.428, 20.407], [10.243, 0.508, 19.066], [6.517, 0.732, 20.495], [9.048, 4.321, 20.86], [4.1, 4.171, 23.027], [6.689, 2.423, 24.125], [5.216, 9.42, 22.736], [9.699, 0.26, 16.969], [9.039, 0.589, 20.89], [3.572, 5.684, 18.841], [4.958, 0.829, 16.93], [7.475, 7.683, 16.587], [3.834, 0.64, 20.905], [0.285, 7.668, 24.552], [4.967, 4.258, 19.125], [5.54, 0.671, 24.55], [9.352, 7.666, 23.025], [5.533, 4.171, 24.556], [5.057, 0.644, 18.95], [4.106, 0.673, 23.024], [2.725, 7.668, 24.495], [6.684, 5.92, 24.128], [5.221, 2.424, 22.735], [7.738, 2.367, 20.391], [5.213, 5.923, 22.741], [7.583, 9.434, 20.455], [2.694, 9.418, 22.539], [2.364, 5.854, 20.362], [8.838, 9.034, 16.125], [1.231, 1.456, 17.805], [1.437, 9.416, 24.12], [7.618, 9.988, 14.75], [7.946, 9.418, 22.54], [2.576, 2.344, 20.475], [0.283, 4.167, 24.554], [9.357, 0.667, 23.022], [6.687, 9.42, 24.122], [1.296, 0.753, 20.444], [9.112, 7.643, 20.863], [1.433, 5.915, 24.124], [0.852, 4.501, 13.547], [10.043, 4.328, 19.159], [7.07, 3.308, 16.81], [3.735, 9.554, 18.937], [0.953, 9.282, 18.891], [4.921, 10.299, 14.451], [10.04, 7.691, 17.249], [4.828, 5.907, 15.706], [4.563, 7.64, 17.282], [6.697, 2.339, 18.546], [2.658, 10.468, 15.851], [0.813, 2.185, 14.98], [5.43, 3.982, 11.403], [7.312, 4.96, 15.612], [6.524, 10.303, 13.371], [3.642, 2.128, 14.902], [8.684, 4.104, 17.555], [10.318, 7.722, 19.234], [8.938, 9.336, 18.973], [9.117, 3.504, 14.108], [5.015, 7.799, 18.977], [5.295, 4.023, 17.089], [0.26, 9.573, 15.007], [0.941, 0.735, 16.133], [2.438, 3.274, 14.003], [6.211, 9.335, 18.84], [6.082, 6.077, 18.941]]}, "structure_after_r2SCAN": {"cell_angstrom": [10.5, 10.5, 30.0], "elements": "O Si O O Si O O O O O O O Si Si O O Si Si O O Si O O O O O O Si Si O Si Si O Si Si Si O Si O O O Si Si O O O O O Si Si O O Si Si O O O O O O Si O O O O Si O O O O Si O O O O Hf O O Hf O O O O O O O Hf O O O O O O Hf O O O O Hf O O O Hf Hf O O Hf Hf O O O O O O O O Hf O Hf O Hf Hf O Hf O Hf O Hf O Hf Hf O Hf O O Hf O Hf Hf O O Hf O Hf Nb O O O O Sr O O O O O O Nb O O Nb O Sr Nb O O Nb Nb O O", "tags": "1110101000100111000001001001111110110001010111110001001000010100101100101222221122111122212121221122121111222111111212221222212121112121222112111111111111111111111111111", "positions_angstrom": [[2.937, 4.803, 10.601], [0.937, 5.437, 14.693], [10.144, 1.956, 11.192], [10.174, 3.996, 5.442], [6.097, 2.59, 11.617], [6.128, 1.006, 5.92], [5.669, 1.62, 10.374], [4.032, 7.667, 8.544], [0.287, 7.834, 7.758], [8.171, 8.088, 8.108], [1.293, 0.035, 10.994], [9.475, 1.37, 5.834], [5.433, 10.312, 6.815], [2.165, 3.989, 9.424], [9.982, 8.712, 10.081], [2.258, 4.688, 15.318], [9.619, 8.668, 8.508], [2.504, 10.096, 7.076], [2.319, 4.42, 5.821], [2.261, 8.677, 6.274], [0.765, 8.012, 6.214], [4.741, 6.529, 11.672], [1.303, 0.606, 6.703], [10.314, 9.224, 5.603], [6.768, 7.169, 10.118], [5.412, 8.695, 6.497], [7.575, 3.194, 5.744], [4.164, 5.003, 11.646], [3.981, 0.561, 15.31], [9.108, 7.602, 14.492], [5.627, 7.807, 11.13], [8.596, 1.504, 11.134], [0.432, 4.263, 9.737], [4.936, 7.294, 7.24], [0.07, 8.153, 14.064], [1.252, 1.655, 11.009], [6.409, 2.52, 8.047], [6.594, 1.3, 9.108], [6.242, 6.45, 7.687], [2.032, 2.363, 9.728], [8.523, 5.543, 8.666], [0.783, 8.984, 11.038], [10.264, 0.127, 6.487], [8.114, 1.127, 9.629], [2.021, 2.263, 12.3], [1.202, 7.01, 14.4], [8.121, 0.402, 12.194], [6.33, 8.638, 12.333], [9.132, 2.937, 6.151], [0.816, 5.0, 6.075], [6.099, 10.469, 8.298], [2.056, 8.11, 10.49], [6.217, 2.586, 6.421], [9.75, 4.507, 8.54], [3.68, 4.577, 13.133], [9.269, 3.171, 7.755], [0.504, 5.069, 7.673], [4.152, 6.164, 6.363], [0.719, 6.55, 5.51], [4.562, 8.93, 10.551], [3.755, 4.588, 6.594], [0.333, 8.546, 12.508], [2.544, 9.824, 8.668], [3.454, 4.271, 8.157], [10.088, 5.132, 15.498], [7.463, 6.754, 8.679], [5.836, 1.707, 12.913], [7.743, 2.878, 11.541], [3.888, 0.28, 6.674], [4.923, 3.544, 6.095], [3.28, 8.664, 9.575], [9.679, 10.195, 7.95], [0.995, 7.552, 20.321], [2.376, 2.328, 22.162], [10.15, 2.32, 22.357], [3.78, 7.57, 22.652], [2.408, 0.571, 24.113], [7.66, 0.572, 24.114], [8.444, 6.048, 16.33], [0.528, 5.89, 18.621], [10.144, 5.817, 22.361], [7.654, 4.071, 24.128], [9.155, 2.291, 18.875], [3.7, 2.324, 18.64], [3.473, 4.075, 20.547], [7.37, 2.156, 15.164], [9.027, 4.067, 22.653], [2.404, 4.069, 24.123], [-0.031, 0.565, 24.172], [1.013, 3.791, 19.798], [2.367, 5.814, 22.165], [8.564, 6.062, 18.521], [7.617, 5.814, 22.167], [7.211, 5.897, 20.085], [7.627, 2.33, 22.167], [10.151, 9.315, 22.354], [6.239, 4.027, 20.15], [3.503, 7.53, 20.336], [1.118, 2.319, 23.745], [7.657, 7.568, 24.118], [6.229, 7.624, 20.38], [5.215, 7.574, 24.182], [2.147, 9.336, 20.055], [9.985, 0.444, 18.794], [6.247, 0.644, 20.123], [8.747, 4.246, 20.484], [3.78, 4.071, 22.652], [6.369, 2.323, 23.749], [4.896, 9.319, 22.361], [9.529, 0.367, 16.72], [8.74, 0.447, 20.506], [3.32, 5.61, 18.494], [4.864, 0.72, 16.622], [7.27, 7.631, 16.376], [3.547, 0.545, 20.525], [-0.035, 7.568, 24.177], [4.699, 4.154, 18.731], [5.22, 0.571, 24.175], [9.032, 7.566, 22.65], [5.213, 4.071, 24.181], [4.784, 0.527, 18.63], [3.786, 0.573, 22.649], [2.405, 7.568, 24.12], [6.364, 5.82, 23.753], [4.901, 2.324, 22.36], [7.445, 2.297, 20.02], [4.893, 5.822, 22.366], [7.309, 9.321, 20.054], [2.374, 9.318, 22.164], [2.101, 5.731, 20.004], [8.667, 9.021, 16.106], [1.121, 1.417, 17.648], [1.117, 9.315, 23.745], [7.474, 9.982, 14.714], [7.626, 9.318, 22.165], [2.287, 2.241, 20.073], [-0.037, 4.066, 24.179], [9.037, 0.567, 22.647], [6.367, 9.32, 23.747], [1.007, 0.643, 20.186], [8.815, 7.614, 20.481], [1.113, 5.815, 23.749], [0.793, 4.484, 13.353], [9.775, 4.237, 18.8], [6.824, 3.249, 16.445], [3.459, 9.452, 18.576], [0.668, 9.213, 18.58], [4.774, 10.224, 14.162], [9.902, 7.564, 16.957], [4.756, 5.931, 15.29], [4.31, 7.561, 16.928], [6.444, 2.331, 18.196], [2.525, 10.396, 15.62], [0.764, 2.16, 14.804], [5.419, 4.02, 11.356], [7.131, 4.902, 15.227], [6.49, 10.327, 13.282], [3.549, 2.058, 14.701], [8.432, 4.031, 17.197], [10.079, 7.603, 18.915], [8.642, 9.249, 18.476], [9.06, 3.418, 13.903], [4.742, 7.681, 18.624], [5.055, 3.988, 16.688], [0.102, 9.519, 14.96], [0.833, 0.707, 15.96], [2.373, 3.273, 13.894], [5.933, 9.236, 18.49], [5.831, 5.965, 18.554]]}, "run_times": ["melt and quench of 2 cells with the learned potential PET-MAD, 64 runs (169 atoms): 2,205 to 4,944 s each on 4 vCPUs (AMD EPYC, Intel Xeon).", "r²SCAN relaxation, 128 runs (169 atoms): 111 to 1,099 s each on 16 vCPUs (AMD EPYC, Intel Xeon).", "HSE06 single point, 4 runs (169 atoms): 455 to 618 s each on 16 vCPUs (AMD EPYC)."]}